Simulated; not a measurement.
{"series": "Adsorption of HF on bare HfO₂", "what_changes": "its form and face", "about": "These values are gathered from the members' own records, and the series may have further members that aren't given here. A pair of members is compared in the methods that have both. The methods disagree on it if two put it in opposite orders, each by more than any stated margin, and it's otherwise too close to tell if one is within that margin. Signs are counted likewise. A percentage is null where the mean size is within the margin. Agreement between methods doesn't show that they're right.", "quantities": [{"quantity": "adsorption energy, in eV", "methods_and_checks": ["Plane-wave PAW DFT, with one adsorbate in a periodic slab's cell. A learned potential proposed the poses, r²SCAN+rVV10 relaxed the best, and the other functionals took its lowest structure, which they relaxed again on metals and left as it was elsewhere, so another form may be lower in them. Each value is for the lowest structure found in which the adsorbate stays whole, counted from the clean slab and the free adsorbate, and is negative for binding. A member that reacted in every start, or in effect in its lowest structure, is missing. Reactions weren't searched for and no barrier was calculated, so a member with no remark on a lower product may be only metastable too. Members can also differ in their cell, as each one's coverage shows, and unlike surfaces in their slab's thickness and in how fully they're ended."], "members": [{"member": "bare monoclinic HfO₂(-111)", "note": "0.8 per nm²; F bonded to the surface's Hf at 2.44 Å, hydrogen-bonded; the search also met a lower product of a reaction, at -2.23 eV in r²SCAN+rVV10; its class is unchecked against measurements", "r²SCAN+rVV10": -0.4, "rev-vdW-DF2": -0.26, "RPBE-D3": -0.13, "HSE06-D3": -0.28, "ωB97M-V": -0.29}, {"member": "bare amorphous HfO₂", "note": "0.8 per nm²; F bonded to the surface's Hf at 2.45 Å, hydrogen-bonded, reaching below the outermost atoms; the search also met a lower product of a reaction, at -2.87 eV in r²SCAN+rVV10; its class is unchecked against measurements", "r²SCAN+rVV10": -0.85, "rev-vdW-DF2": -0.71, "RPBE-D3": -0.61, "HSE06-D3": -0.7, "ωB97M-V": -0.79}], "agreement": {"margin": 0.05, "all methods": {"on_each_member's_sign": {"agree": 2, "disagree": 0}, "on_each_pair's_order": {"agree": 1, "disagree": 0}}, "rev-vdW-DF2 against r²SCAN+rVV10": {"on_each_member's_sign": {"agree": 2, "disagree": 0}, "on_each_pair's_order": {"agree": 1, "disagree": 0}, "mean_difference": 0.14, "mean_absolute_difference_as_percent_of_the_mean_size": 22.4, "mean_absolute_difference_in_changes_between_members_as_percent_of_their_mean_size": 0.0}, "RPBE-D3 against r²SCAN+rVV10": {"on_each_member's_sign": {"agree": 2, "disagree": 0}, "on_each_pair's_order": {"agree": 1, "disagree": 0}, "mean_difference": 0.255, "mean_absolute_difference_as_percent_of_the_mean_size": 40.8, "mean_absolute_difference_in_changes_between_members_as_percent_of_their_mean_size": 6.7}, "HSE06-D3 against r²SCAN+rVV10": {"on_each_member's_sign": {"agree": 2, "disagree": 0}, "on_each_pair's_order": {"agree": 1, "disagree": 0}, "mean_difference": 0.135, "mean_absolute_difference_as_percent_of_the_mean_size": 21.6, "mean_absolute_difference_in_changes_between_members_as_percent_of_their_mean_size": 6.7}, "ωB97M-V against r²SCAN+rVV10": {"on_each_member's_sign": {"agree": 2, "disagree": 0}, "on_each_pair's_order": {"agree": 1, "disagree": 0}, "mean_difference": 0.085, "mean_absolute_difference_as_percent_of_the_mean_size": 13.6, "mean_absolute_difference_in_changes_between_members_as_percent_of_their_mean_size": 11.1}}}]}